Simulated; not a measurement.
{"formula": "Sr3PdIn3", "space_group": "C2/m", "property": "electric field gradients and quadrupole couplings", "method": {"name": "r²SCAN", "program": "our DFT code", "known_error": "In our tests on 74 crystals, 83 quadrupole couplings of various elements lay typically 10% from the measured ones, and within 25% four times in five, though small ones can be far off."}, "notes": ["The gradients are for atoms at rest. Vzz is the tensor's principal value of largest size. A coupling is the size of eQVzz/h, for the isotope's tabulated quadrupole moment Q (Stone, IAEA, INDC(NDS)-0833, 2021). A site's number counts its element's sites in the structure's order.", "Spin–orbit coupling is left out, which can move the gradients at and beside In. In our tests it moved some heavy elements' by next to nothing, and Bi's in Bi₂Se₃ by over half.", "The gradient at Pd is what is left of large parts that cancel. In our repeats of gradients over 0.3 × 10²¹ V/m² that passed our other checks, our DFT code's and VASP's sizes differed by over a quarter at 3 of 36 sites of Pd and 12 of 55 of Pt."], "caution": "Some of these results are doubtful; see the notes after them.", "structure": {"cell": {"a": 12.396, "b": 4.375, "c": 16.909, "beta": 106.89}, "sites": [["Sr", "4i", 0.0129, 0, 0.388], ["Sr", "4i", 0.1152, 0, 0.9223], ["Sr", "4i", 0.2399, 0, 0.2395], ["Pd", "4i", 0.2888, 0, 0.6213], ["In", "4i", 0.32, 0, 0.4603], ["In", "4i", 0.3949, 0, 0.9208], ["In", "4i", 0.4747, 0, 0.7647]], "relaxed_in": "r²SCAN", "starting_structure": "a calculated one from the Alexandria database"}, "values": {"sites": {"Sr1": {"Vzz_1e21_V_per_m2": 3.35, "asymmetry": 0.18, "isotope": "87Sr", "quadrupole_coupling_size_MHz": 24.7, "highest_NQR_line_MHz": 4.1}, "Sr2": {"Vzz_1e21_V_per_m2": 2.01, "asymmetry": 0.83, "isotope": "87Sr", "quadrupole_coupling_size_MHz": 14.8, "highest_NQR_line_MHz": 2.33}, "Sr3": {"Vzz_1e21_V_per_m2": -2.18, "asymmetry": 0.31, "isotope": "87Sr", "quadrupole_coupling_size_MHz": 16.1, "highest_NQR_line_MHz": 2.66}, "Pd": {"Vzz_1e21_V_per_m2": -5.88, "asymmetry": 0.16, "isotope": "105Pd", "quadrupole_coupling_size_MHz": 93.8, "highest_NQR_line_MHz": 28.0}, "In1": {"Vzz_1e21_V_per_m2": 4.94, "asymmetry": 0.27, "Vzz_axis": "at 64° to its shortest bond (to Pd)", "isotope": "115In", "quadrupole_coupling_size_MHz": 92.3, "highest_NQR_line_MHz": 15.3}, "In2": {"Vzz_1e21_V_per_m2": 10.8, "asymmetry": 0.58, "Vzz_axis": "along b", "isotope": "115In", "quadrupole_coupling_size_MHz": 201, "highest_NQR_line_MHz": 32.6}, "In3": {"Vzz_1e21_V_per_m2": 13.0, "asymmetry": 0.38, "Vzz_axis": "along b", "isotope": "115In", "quadrupole_coupling_size_MHz": 242, "highest_NQR_line_MHz": 39.9}}}, "ground_state": {"method": "r²SCAN", "program": "our DFT code", "energy_above_hull_meV_per_atom": 29, "magnetic_order": "none"}, "notes_on_the_results": {"notes": ["By Löwdin's projections, In1's p orbital along the axis of Vzz holds 0.69 electrons, and the two across it 0.71 each on average; In2's p orbital along the axis of Vzz holds 0.70 electrons, and the two across it 0.80 each on average; In3's p orbital along the axis of Vzz holds 0.68 electrons, and the two across it 0.83 each on average. These counts move charge from anions to cations, so they compare only between sites with like neighbours, and to about 0.03 electron. In our tests an imbalance of under 0.2 electron followed the gradient poorly.", "At Sr1, Sr2, Sr3 and Pd, a coarser mesh of k-points may change the gradient by up to a quarter, or by 0.04 × 10²¹ V/m² where it is small.", "Where the asymmetry is near 1, Vzz's sign and axis say little."]}, "run_times": {"this_property": ["Our DFT code, r²SCAN single point with electric field gradients, 2 runs (14 atoms): 16 s (225 k-points) and 38 s (480 k-points) on 16 vCPUs (AMD EPYC).", "Our DFT code, r²SCAN single point (14 atoms, 225 k-points): 30 s on 16 vCPUs (AMD EPYC).", "Together these used 22 vCPU-minutes."]}}